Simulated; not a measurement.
{"formula": "LaMg2PtSn", "space_group": "I4mm", "property": "orbital make-up of the electronic states", "method": {"name": "r²SCAN, with Löwdin's projections of the states", "program": "our DFT code", "known_error": "In our tests on 61 crystals, our DFT code and VASP agreed within 0.05 eV on a centre and 1 point on a share nine times in ten, but another choice of orbitals often changes a share by 10 to 60% of itself, and typically moves a centre by 0.1 eV, or by 0.3 for an early metal's d and 0.7 for a metal's p."}, "notes": ["Our DFT code projects the states on free atoms' orbitals, made orthogonal by Löwdin's method, and our own script averages over energy, so counts and shares are approximate.", "A shell's centre is the mean energy of the middle 80% of its filled states, over all its element's atoms, and its marks are the means around their 10% and 90% points. Its count includes its share of the bonds, so a formally empty shell has one too.", "Energies are from the Fermi level, and states are counted down to −12 eV, or −17 for La 5d, Sn 5s and Sn 5p. A shell may have gaps between its marks, so its centre is a mean and needn't be a level. Weight in a distant band can pull a mark far out, and the centre too.", "Densities of states are of both spins, and are converged to about 5%, except beside narrow peaks and in dips. Those at the Fermi level are averaged over about 0.1 eV, so beside a steep edge they take in its tail.", "The rest of the states lies in shells that aren't named, such as most elements' outer s, or in no orbital, as between the atoms. Most metals' empty p shells aren't projected on, so their neighbours' counts and shares take in part of that weight.", "The d shell of La is wide enough to take in part of the neighbours' states, so its weight in the filled states and at the Fermi level can be too high.", "The f shell of La is empty in the free atom, so its count is mixed in from other states, and its weight in the filled states and at the Fermi level depends much on the projection.", "These states are calculated without spin–orbit coupling, which would split Pt 5d and Sn 5p."], "values": {"filled_shells": {"La 5d": {"electrons_per_atom": 2.1, "centre_eV": -2.1, "lower_mark_eV": -5.7, "upper_mark_eV": -0.3}, "La 4f": {"electrons_per_atom": 0.2, "centre_eV": -1.46, "lower_mark_eV": -3.7, "upper_mark_eV": -0.2}, "Pt 5d": {"electrons_per_atom": 9.3, "centre_eV": -3.09, "lower_mark_eV": -3.7, "upper_mark_eV": -2.1}, "Sn 5s": {"electrons_per_atom": 1.5, "centre_eV": -7.34, "lower_mark_eV": -8.3, "upper_mark_eV": -3.1}, "Sn 5p": {"electrons_per_atom": 3.6, "centre_eV": -1.99, "lower_mark_eV": -4.4, "upper_mark_eV": -0.4}}, "states_at_the_fermi_level_per_eV_per_atom": 0.42, "mean_states_per_eV_per_atom_in_ranges_from_the_fermi_level": {"−1.5 to 0 eV": 0.57, "−0.3 to 0 eV": 0.5, "0 to 0.3 eV": 0.39, "0 to 1.5 eV": 0.48}, "shares_at_the_fermi_level_percent": {"La 5d": 31, "Sn 5p": 23, "Pt 5d": 9, "La 4f": 4, "Sn 5s": 1, "the rest": 32}, "states_at_the_fermi_level_per_eV_per_atom_of_its_element": {"La 5d": 0.66, "La 4f": 0.077, "Pt 5d": 0.18, "Sn 5s": 0.027, "Sn 5p": 0.48}}, "structure": {"cell": {"a": 4.412, "c": 12.284}, "sites": [["La", "2a", 0, 0, 0], ["Mg", "4b", 0, 0.5, 0.2388], ["Pt", "2a", 0, 0, 0.6139], ["Sn", "2a", 0, 0, 0.3955]], "relaxed_in": "r²SCAN", "starting_structure": "a calculated one from the Open Quantum Materials Database"}, "ground_state": {"method": "r²SCAN", "program": "our DFT code", "energy_above_hull_meV_per_atom": 36, "magnetic_order": "none"}, "notes_on_the_results": {"notes": ["Within 1.5 eV of the Fermi level the density of states, per eV and atom and averaged over about 0.1 eV, is highest (0.80) at the upper end of that range. Within 1.5 eV of the Fermi level it is lowest (0.38) at the lower end of that range."]}, "run_times": {"this_property": ["Our DFT code, r²SCAN single point with density of states (5 atoms, 9×9×9 k-mesh, 16×16×16 k-mesh for the density of states): 19 s on 16 vCPUs (AMD EPYC)."]}}